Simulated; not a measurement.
{"formula": "GaAs", "space_group": "F-43m", "property": "point defect", "of": {"defect": "Co on Ga's site"}, "method": {"name": "HSE06 supercell at one k-point, with the atoms relaxed from where r²SCAN left them after a search in PBEsol, and corrected for its size, with r²SCAN's changes of energy in a larger supercell of 128 atoms", "program": "VASP 6.6.1, with our DFT code for the band gap and the permittivities, our DFT code for the step to the valence-band top, and pydefect 0.10.1 for the correction", "known_error": "Twelve levels of V to Ni in five semiconductors, none an oxide or halide, lay 0.2 eV too near the valence band on average and up to 0.75; those tests had no larger supercell and no relaxation in the hybrid. This method failed a later check on 3d metals on a host atom's site, though it would have passed without the cases in Ge. It missed 10 of 29 measured levels, and we allowed at most a fifth. With each missed one put at a band edge, it was off by 22% of the gap on average, and a guess of mid-gap by 22%. That leaves out 16 more, which it hadn't settled or hadn't been run for. Of the 14 in hosts other than Ge it missed 1, and was off by 9%, against that guess's 22%. Any check of this hybrid's levels against measurement, here or in the notes, used r²SCAN's step from the supercell's highest filled level to the valence-band top. None was repeated with the hybrid's own step, which is used here. That step is calculated in our DFT code, and is taken to be the same in VASP."}, "notes": ["Where Co has a partly filled d or f shell, its levels are less sure, since its starting structures and spins come from semilocal functionals, and a hybrid too can misplace such a shell.", "An electron that might trap itself beside it wasn't sought. Only the nearest neighbours are listed, so longer bonds may be left out."], "caution": "Some of these results are doubtful; see the notes after them.", "structure": {"cell": {"a": 5.666}, "sites": [["Ga", "4a", 0, 0, 0], ["As", "4c", 0.25, 0.25, 0.25]], "relaxed_in": "r²SCAN", "starting_structure": "a measured one from the Crystallography Open Database"}, "values": {"host_band_gap_eV": 1.35, "stable_charges": [0, -1], "transition_levels": [{"charges": "0/-1", "above_valence_band_eV": null, "below_conduction_band_eV": null}]}, "ground_state": {"method": "r²SCAN", "program": "our DFT code", "energy_above_hull_meV_per_atom": 0, "magnetic_order": "none"}, "notes_on_the_results": {"notes": ["Charges from +2 to −4 were calculated, in a supercell of 54 atoms whose images lie 12.0 Å apart. There, at one mean-value k-point, away from Γ, VASP relaxed 34 defect structures with PBEsol, and then, with r²SCAN, the best at each charge that the defect held. A relaxation stops, often at its first step in the second functional, once it is predicted to gain under 4 meV more in the first or 8 meV in the second, and that gain is counted. One that runs out of steps may have up to 50 meV left. The size correction (after Kumagai and Oba) uses a static permittivity of 13.6.", "VASP then relaxed the perfect cell and eight of the defect's structures in HSE06, on the same lattice. The perfect cell's atoms hardly moved. The valence-band top is the perfect cell's highest level, moved by HSE06's own step from its k-point to the true top, and the gap of 1.4 eV is HSE06's by our DFT code. The step from the perfect cell's highest filled level to the valence-band top is 0.21 eV, by two HSE06 runs in our DFT code on r²SCAN's structures: the perfect supercell at its one k-point, and the crystal's own cell on a k-mesh. Having only one k-point shifts that level, usually downwards through the exact exchange, and counting the step from it cancels that error.", "A carrier is widely spread in the hybrid. In so small a cell its exchange with itself and the size correction then make its level too deep, so that isn't settled. In our tests such acceptors came out 0.15 to 0.35 eV deeper than measured.", "With r²SCAN, VASP also relaxed the states that are stable or nearly so in a larger supercell, of 128 atoms whose images lie 16.0 Å apart, and corrected them likewise. That changed their energies by −0.12 eV at +1, +0.04 eV at 0, −0.03 eV at −1 and +0.02 eV at −2. HSE06 wasn't run in that cell, and its energies at those charges are given the same changes.", "As the Fermi level rises through the gap, the defect's charge goes from 0 to −1. (0/−1) isn't settled, and came out 0.15 eV above the valence-band top and 1.20 eV below the conduction-band bottom. No positive state was found to be stable in the gap (though the crossing (+1/0) lies only 0.24 eV inside the valence band).", "Counting from the valence-band top, the study from r²SCAN's energies, in the same gap, has (0/−1) at 0.19 eV.", "At a charge of 0, with two unpaired electrons and 83% of the atoms' spin on one Co, it has 4 As at 2.40 Å, where Ga had 4 As at 2.45 Å. At a charge of −1, with three unpaired electrons and 92% of the atoms' spin on one Co, it has 4 As at 2.41 Å, where Ga had 4 As at 2.45 Å.", "The defect's own relaxation in HSE06 gained 0.01 eV at +2, 0.14 eV at +1, 0.07 eV at 0, 0.04 eV at −1, 0.04 eV at −2, 0.03 eV at −3 and 0.01 eV at −4. At a charge of 0 a carrier has a wide orbital, which in so small a cell gains up to 0.11 eV too much by exchange with itself, so it may be bound that much less.", "The following capture's numbers are only for information, and aren't settled, since its level isn't. At a charge of 0 the defect can capture an electron from the conduction-band bottom, which frees 1.20 eV. The atoms then move, by 1.0 amu^½ Å in mass-weighted distance, and give 0.08 eV to phonons, so the emission peaks at 1.12 eV. Of that relaxation, 0.02 eV is the correction for the cell's size, mostly for the ions' polarisation beyond it. The motion and its forces are only those within the cell. They relax too little within the cell for the phonons' energy to be told from noise, but by a classical estimate the band is 0.15 eV wide at half its height at 300 K. As it came, that energy is 29 meV, for a Huang–Rhys factor of 2.6, which is only for information. The two states' parabolas cross 4.2 eV up, which is the classical barrier to capture without light. Any error in HSE06's gap passes into these energies.", "The remaining notes are on the crystal's structure and ground state.", "At its size, the gap in r²SCAN is typically 20 to 40% too narrow, by our tests, and can be under half the real one."]}, "run_times": {"this_property": ["Our DFT code, r²SCAN single point (2 atoms, 6×6×6 k-mesh): 3 s on 4 vCPUs (AMD EPYC).", "Our DFT code, HSE06 single point with band energies (2 atoms, 7×7×7 k-mesh, bands at 1 k-point): 8 s on 16 vCPUs (AMD EPYC).", "Our DFT code, r²SCAN single point with band energies (2 atoms, 7×7×7 k-mesh, bands at 4 k-points): 4 s on 4 vCPUs (AMD EPYC).", "Our DFT code, r²SCAN DFPT Γ-point phonons, permittivity and Born charges with their ground state (2 atoms, 8×8×8 k-mesh, further k-points of its own for the field's response): 16 s on 4 vCPUs (Intel Xeon).", "pydefect, finite-size charge corrections, 48 runs: 1 to 3 s each on 4 vCPUs (AMD EPYC), summing to 96 s.", "Our DFT code, HSE06 single point of the perfect supercell for the step to the valence-band top (54 atoms, 1 k-point): 38 s on 16 vCPUs (Intel Xeon).", "Our DFT code, HSE06 single point with band edges for the step to the valence-band top (2 atoms, 576 k-points): 17 s on 16 vCPUs (Intel Xeon).", "Its runs, timed or not, include those on the perfect crystal, and the semilocal search for the defect's structures."]}}